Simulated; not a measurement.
{"formula": "Ba6TeSe2S3", "space_group": "C2/m", "property": "Bader charges", "method": {"name": "r²SCAN+rVV10, with Bader's analysis of the density", "program": "our DFT code", "known_error": "In our tests on over 100 crystals, our DFT code's and VASP's mean charges of an element differed by 0.01 e in the median, and by about 0.3 e at most, in perchlorates, where our DFT code's match a calculation with all the electrons."}, "notes": ["A Bader charge is not an oxidation state: in a salt it's usually smaller, and in an alloy it also counts how the atoms share the space.", "Our own script averages the atoms' charges, and gives any maximum of the density on a bond between two like atoms of a non-metal or metalloid to those atoms.", "The values leave out spin–orbit coupling.", "The remaining notes are on the crystal's structure and ground state.", "The gap in r²SCAN+rVV10 is typically 20 to 30% too narrow, by our tests.", "With spin–orbit coupling a gap in r²SCAN+rVV10 is usually too narrow, so it needn't be nearer the real one than the gap without."], "values": {"mean_charges_e": {"Ba": 1.44, "Te": -1.37, "Se": -1.44, "S": -1.47}, "mean_basin_volumes_Å3": {"Ba": 28.4, "Te": 50.9, "Se": 43.7, "S": 38.8}}, "structure": {"cell": {"a": 20.253, "b": 4.64, "c": 9.302, "beta": 103.38}, "sites": [["Ba", "4i", 0.1656, 0, 0.5872], ["Ba", "4i", 0.1725, 0, 0.0817], ["Ba", "4i", 0.4982, 0, 0.266], ["Te", "2a", 0, 0, 0], ["Se", "4i", 0.3328, 0, 0.6653], ["S", "2c", 0, 0, 0.5], ["S", "4i", 0.3337, 0, 0.1686]], "relaxed_in": "r²SCAN+rVV10", "starting_structure": "a calculated one from the Alexandria database"}, "ground_state": {"method": "r²SCAN+rVV10", "program": "our DFT code", "energy_above_hull_meV_per_atom": 21, "magnetic_order": "none"}, "run_times": {"this_property": ["Our DFT code, r²SCAN+rVV10 single point with Bader charges (12 atoms, 96 k-points): 19 s on 16 vCPUs (AMD EPYC)."]}}